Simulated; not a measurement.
{"molecule": "Co(SiCl3)", "what": "How (trichlorosilyl)cobalt ionises, takes up an electron and breaks into ions, in the gas", "formula": "Cl3CoSi", "ligands": {"SiCl3": "trichlorosilyl"}, "about": "Each species is calculated as one molecule in vacuum, in its lowest form found. Molecules are chosen to fill series, and some have never been made.", "series": ["The ions of CoX, in the gas", "The ions of Co(SiCl3)(CO)ₙ, in the gas", "Ions by the loss of X from CoX, in the gas", "Ions by the loss of SiCl3 from Co(SiCl3)(CO)ₙ, in the gas"], "method": {"program": "PySCF 2.15.1, with density fitting. Our own code converges most of its orbitals, by direct minimisation, moves the atoms, and does some of its sums in a faster order.", "structures": "Relaxed in ωB97X-D3(BJ) and def2-TZVP (def2-SVP on C and H past 12 atoms), with core potentials beyond Kr, and with diffuse s and p functions for an anion. Differences of its forces gave the harmonic vibrations. Hirshfeld's charges and spins rest on spherical, spin-restricted Hartree–Fock atoms in their ground configurations, with fractional fillings.", "search": "A neutral's shapes, conformers and spins were searched with the learned potential OrbMol-v2, and then with DFT. Each ion was relaxed in its likely spins, first in def2-SVP, from the neutral's structure, from forms that the potential proposed and, with up to 8 atoms, from stretched and bent ones. It's the lowest form that any start reached, even if its bonds changed. Other isomers weren't searched for, and may lie lower. For Co(SiCl3) and Co(SiCl3)⁺, a low form with other bonds that the search had passed over was then tried in ωB97M-V. Whatever its spin, such a further form is given only if, with the shared terms, it's over 0.05 eV below the first in ωB97M-V, and below it in another functional too.", "energies": "Differences of single points on those structures, with all electrons and scalar relativity (X2C), in x2c-TZVPPall with diffuse s, p and d functions (on H, x2c-TZVPall with a diffuse s). Each electronic state is the lowest found in ωB97X-D3(BJ), and the other methods start from it. Open shells are unrestricted, and so is a singlet where that was found to lower it. The main method is ωB97M-V, whose VV10 term is added after convergence, and B2GP-PLYP is a double hybrid. Each species has the spin that is lowest in ωB97M-V, unless all three other functionals put another lower. PBE0, and r²SCAN more so, tend to spread a hole or an extra electron too widely, which makes such ions too stable. An anion counts only if it holds its electron, in ωB97M-V and at its own structure, since the energy of one that doesn't depends on the basis.", "CCSD(T)": "On BHandHLYP's determinant of the same state, in x2c-QZVPPall with diffuse s to f functions (on H, x2c-TZVPPall with diffuse s and p). The empty orbitals are cut to the natural ones with fillings over about 10⁻⁴, and MP2 adds the rest. The valence is correlated, with the outer core of groups 1 to 12 and the filled d shell of groups 13 and 14. It isn't extrapolated to a complete basis.", "shared_terms": "Every method's value includes the same spin–orbit shift, from two-component X2C with Boettger's screening, in a split-valence basis, with 30% exact and 70% non-collinear Slater exchange, whose spin part is scaled where a transition metal's spin would otherwise change. In tests that scaling itself lowered a state by up to 0.14 eV (2% of an ionisation energy), and which states had it isn't recorded. The shift can also miss much of a degenerate level's lowering, which matters most in small radicals of heavy metals. Adiabatic values and thresholds are for 0 K, with the same unscaled zero-point energies. Vertical ones have none. An affinity is positive where the anion lies below the neutral.", "neutrals_whose_search_was_refined_in_PBE0-D3(BJ)_in_dft": ["SiCl3"]}, "checks_against_measurements": ["On 24 measured vertical ionisation energies of transition metals' compounds (d⁰ and d¹⁰ halides and oxides, metallocenes and two carbonyls), ωB97M-V is off by a mean of 0.22 eV (2.3%), which passes the limit of 5% that was set beforehand, as do its trends. It had no case like this one, so this counts as unchecked.", "On 23 measured adiabatic ionisation energies of transition metals' compounds (small oxides, carbonyls, Cp compounds and three monofluorides), ωB97M-V is off by a mean of 0.22 eV (2.9%), which passes the limit of 5% that was set beforehand, as do its trends. It had no case like this one, so this counts as unchecked.", "On 36 measured adiabatic electron affinities of transition metals' compounds (mostly oxides and carbonyls, with only two halides), ωB97M-V is off by a mean of 0.20 eV (9.8%), which passes the limit of 12% that was set beforehand, as do its trends. It had no case like this one, so this counts as unchecked.", "On 14 measured vertical detachment energies (two thirds of them of metal halides' closed-shell anions), ωB97M-V is off by a mean of 0.13 eV (2.7%), but that is too few to judge. It gave no value for 1 more. Its mean signed error is -2.0%, and its largest is 0.22 eV. Its differences between related molecules are 17% off, and 5 of the 5 that are clearly not zero have the right sign. The other methods' mean errors are PBE0-D3(BJ) 11.1% on 14, r²SCAN-D4 15.0% on 14, B2GP-PLYP-D3(BJ) 5.4% on 14, CCSD(T) 1.2% on 14.", "On 16 measured thresholds of dissociative ionisation (of halomethanes, three hydrides and three carbonyls), ωB97M-V is off by a mean of 0.25 eV (2.1%), which passes the limit of 3% that was set beforehand, as do its trends. It had no case like this one, so this counts as unchecked.", "Vertical affinities and the other thresholds have no check of their own."], "check_of_the_search": "120 of these molecules, of up to 25 atoms, were drawn at random and calculated again from other starts, with twice the search. Of 63 main-group ones, 59 kept their ionisation energies and adiabatic affinity within 0.05 eV (about 0.5% of an ionisation energy), and in 1 a value changed by over 0.2 eV or only one search found the ion. Of 57 with a transition metal, 54 kept their ionisation energies and adiabatic affinity within 0.05 eV (about 0.5% of an ionisation energy), and in none a value changed by over 0.2 eV or only one search found the ion.", "check_in_a_second_code": "Psi4 1.11 repeated ωB97M-V's single points for 56 small molecules drawn at random, from its own first guess and with no search for the electronic state. Of 99 adiabatic ionisation energies and affinities, 88 agree within 0.02 eV (about 0.2% of an ionisation energy, or 1% of an affinity), and 9 differ by over 0.1 eV. In 8 of those Psi4's total energies are the higher, as they would be if it stopped in a higher state. The median difference is 0.3 meV. ", "doubts": ["Some of these results are doubtful; see the notes after them."], "ionisation": {"vertical_ionisation_energy": {"eV": {"ωB97M-V": 8.54, "PBE0-D3(BJ)": 8.38, "r²SCAN-D4": 8.39, "B2GP-PLYP-D3(BJ)": 8.77, "CCSD(T)": 8.48}, "agreement": "They agree on its sign, and span 0.39 eV (5% of ωB97M-V's).", "of_which_eV": {"spin–orbit": 0.0}}, "adiabatic_ionisation_energy": {"the_ion_is": "rearranged", "eV": {"ωB97M-V": 7.99, "PBE0-D3(BJ)": 7.88, "r²SCAN-D4": 7.85, "B2GP-PLYP-D3(BJ)": 8.35, "CCSD(T)": 7.95}, "agreement": "They agree on its sign, and span 0.50 eV (6% of ωB97M-V's).", "of_which_eV": {"zero-point": 0.01, "spin–orbit": 0.0}}, "the_ion's_relaxation_from_the_neutral's_structure_in_ωB97M-V_eV": -0.56, "the_orbital_that_is_emptied_in_ωB97M-V": {"percent_on": {"Co 3d": 98}, "rms_radius_Å": 0.8, "without_that_electron_it_is_a": "quartet"}, "notes": ["Co(SiCl3)⁺ has 1 new Co–Cl contact at a bonding distance (2.37 Å).", "A spectrum is unlikely to show the adiabatic value, since that form is so unlike the neutral, and a barrier may lie between them.", "In ωB97M-V a quartet form of Co(SiCl3)⁺ with the neutral's bonds lies 0.11 eV higher at 0 K, and gives an ionisation energy of 8.10 eV."]}, "attachment": {"vertical_electron_affinity": {"eV": {"ωB97M-V": 1.4, "PBE0-D3(BJ)": 1.4, "r²SCAN-D4": 1.56, "B2GP-PLYP-D3(BJ)": 1.36, "CCSD(T)": 1.47}, "agreement": "They agree on its sign, and span 0.20 eV (14% of ωB97M-V's).", "of_which_eV": {"spin–orbit": 0.0}}, "adiabatic_electron_affinity": {"eV": {"ωB97M-V": 1.51, "PBE0-D3(BJ)": 1.62, "r²SCAN-D4": 1.74, "B2GP-PLYP-D3(BJ)": 1.56, "CCSD(T)": 1.59}, "agreement": "They agree on its sign, and span 0.23 eV (15% of ωB97M-V's).", "of_which_eV": {"zero-point": 0.02, "spin–orbit": 0.0}}, "anion's_vertical_detachment_energy": {"eV": {"ωB97M-V": 1.71, "PBE0-D3(BJ)": 1.85, "r²SCAN-D4": 1.99, "B2GP-PLYP-D3(BJ)": 1.79, "CCSD(T)": 1.85}, "agreement": "They agree on its sign, and span 0.28 eV (16% of ωB97M-V's).", "of_which_eV": {"spin–orbit": 0.0}}, "the_ion's_relaxation_from_the_neutral's_structure_in_ωB97M-V_eV": -0.08, "the_extra_electron's_orbital_in_the_relaxed_anion_in_ωB97M-V": {"percent_on": {"Co 4s": 55, "Si 3s": 15, "Cl 3p": 5, "beyond the free atoms' filled and partly filled shells": 20}, "rms_radius_Å": 2.4, "without_that_electron_it_is_a": "triplet"}}, "breaking": {"a_threshold_is": "The least energy that an electron has to bring, for two parts at rest in their lowest forms. An ion can appear later than that, since no barrier or rate of breaking is calculated, and attachment happens only at the molecule's resonances, which aren't calculated either. A negative threshold means that the step gives out energy. To break a bond into neutrals or an ion pair, an electron usually has to excite the molecule first, which can take several eV more than the energy given. Only the breaks that are listed were calculated, and another, such as one within a ligand or the loss of H2 or HX, may need less.", "breaks": [{"parts": [{"species": "Co", "name": "cobalt atom", "spins": {"Co": "quartet", "Co⁺": "triplet", "Co⁻": "triplet"}, "in_ωB97M-V_eV": {"adiabatic ionisation energy": 7.25, "adiabatic electron affinity": 1.0}}, {"species": "SiCl3", "name": "silicon trichloride", "spins": {"SiCl3": "doublet", "SiCl3⁺": "singlet", "SiCl3⁻": "singlet"}, "in_ωB97M-V_eV": {"adiabatic ionisation energy": 7.75, "adiabatic electron affinity": 3.03}}], "thresholds": [{"bond dissociation energy at 0 K": "Co(SiCl3) → Co + SiCl3", "eV": {"ωB97M-V": 2.85, "PBE0-D3(BJ)": 2.59, "r²SCAN-D4": 2.57, "B2GP-PLYP-D3(BJ)": 2.69, "CCSD(T)": 2.81}, "agreement": "They agree on its sign, and span 0.28 eV (10% of ωB97M-V's).", "of_which_eV": {"zero-point": -0.02, "spin–orbit": 0.0}}, {"dissociative ionisation": "e⁻ + Co(SiCl3) → Co⁺ + SiCl3 + 2 e⁻", "eV": {"ωB97M-V": 10.1, "PBE0-D3(BJ)": 10.21, "r²SCAN-D4": 10.55, "B2GP-PLYP-D3(BJ)": 10.11, "CCSD(T)": 10.21}, "agreement": "They agree on its sign, and span 0.45 eV (4% of ωB97M-V's).", "of_which_eV": {"zero-point": -0.02, "spin–orbit": -0.05}, "dissociation_energy_of_Co(SiCl3)⁺_into_these_in_ωB97M-V_eV": 2.11}, {"dissociative ionisation": "e⁻ + Co(SiCl3) → Co + SiCl3⁺ + 2 e⁻", "eV": {"ωB97M-V": 10.61, "PBE0-D3(BJ)": 10.54, "r²SCAN-D4": 10.54, "B2GP-PLYP-D3(BJ)": 10.53, "CCSD(T)": 10.64}, "agreement": "They agree on its sign, and span 0.11 eV (1% of ωB97M-V's).", "of_which_eV": {"zero-point": 0.0, "spin–orbit": 0.0}, "dissociation_energy_of_Co(SiCl3)⁺_into_these_in_ωB97M-V_eV": 2.61}, {"dissociative attachment": "e⁻ + Co(SiCl3) → Co⁻ + SiCl3", "eV": {"ωB97M-V": 1.85, "PBE0-D3(BJ)": 1.72, "r²SCAN-D4": 1.66, "B2GP-PLYP-D3(BJ)": 1.83, "CCSD(T)": 1.75}, "agreement": "They agree on its sign, and span 0.19 eV (10% of ωB97M-V's).", "of_which_eV": {"zero-point": -0.02, "spin–orbit": 0.0}, "dissociation_energy_of_Co(SiCl3)⁻_into_these_in_ωB97M-V_eV": 3.36}, {"dissociative attachment": "e⁻ + Co(SiCl3) → Co + SiCl3⁻", "eV": {"ωB97M-V": -0.17, "PBE0-D3(BJ)": -0.2, "r²SCAN-D4": -0.12, "B2GP-PLYP-D3(BJ)": -0.15, "CCSD(T)": -0.1}, "agreement": "They agree on its sign, and span 0.10 eV (59% of ωB97M-V's).", "of_which_eV": {"zero-point": -0.05, "spin–orbit": 0.0}, "dissociation_energy_of_Co(SiCl3)⁻_into_these_in_ωB97M-V_eV": 1.33}, {"ion pair": "e⁻ + Co(SiCl3) → Co⁺ + SiCl3⁻ + e⁻", "eV": {"ωB97M-V": 7.08, "PBE0-D3(BJ)": 7.42, "r²SCAN-D4": 7.86, "B2GP-PLYP-D3(BJ)": 7.27, "CCSD(T)": 7.29}, "agreement": "They agree on its sign, and span 0.78 eV (11% of ωB97M-V's).", "of_which_eV": {"zero-point": -0.05, "spin–orbit": -0.05}}]}], "notes": ["In ωB97M-V the lowest dissociative ionisation here is e⁻ + Co(SiCl3) → Co⁺ + SiCl3 + 2 e⁻, at 10.10 eV. It's the lowest in the other methods too.", "In ωB97M-V the lowest dissociative attachment here is e⁻ + Co(SiCl3) → Co + SiCl3⁻, at -0.17 eV. It's the lowest in the other methods too."]}, "structures": [{"species": "Co(SiCl3)", "spin": "triplet", "⟨S²⟩_in_ωB97M-V": 2.01, "spins_relaxed": ["singlet", "triplet", "quintet"], "starts_relaxed": {"by the learned potential": 30, "by DFT": 15}, "in_ωB97X-D3(BJ)": {"parts": [{"part": "Co", "count": 1, "Hirshfeld_charge_e": 0.27, "Hirshfeld_spin": 2.03}, {"part": "SiCl3", "count": 1, "distances_Å": {"Co–Si": 2.276}, "Hirshfeld_charge_e": -0.27, "Hirshfeld_spin": -0.03}], "zero_point_energy_eV": 0.163, "harmonic_wavenumbers_cm⁻¹": "83 84 170 176 177 306 533 547 548", "atoms_Å": "Co 0.000 0.000 0.000; Cl -0.161 3.251 -1.641; Si -0.984 1.356 -1.541; Cl -0.890 0.635 -3.479; Cl -2.999 1.671 -1.193"}}, {"species": "Co(SiCl3)⁺", "spin": "quartet", "⟨S²⟩_in_ωB97M-V": 3.76, "spins_relaxed": ["doublet", "quartet"], "electronic_energies_of_other_low_spins_over_this_one_eV": {"doublet": {"ωB97M-V": 0.07, "PBE0-D3(BJ)": 0.2, "r²SCAN-D4": 0.08, "B2GP-PLYP-D3(BJ)": -0.19, "note": "This is a mixture of spins (⟨S²⟩ is 1.19 in ωB97M-V), so the pure doublet's gap may differ much."}}, "starts_relaxed": {"by the learned potential": 24, "by DFT": 6}, "in_ωB97X-D3(BJ)": {"parts": [{"part": "Co", "count": 1, "Hirshfeld_charge_e": 0.6, "Hirshfeld_spin": 2.57}, {"part": "SiCl3", "count": 1, "distances_Å": {"Co–Si": 2.296}, "Hirshfeld_charge_e": 0.39, "Hirshfeld_spin": 0.43}], "zero_point_energy_eV": 0.172, "harmonic_wavenumbers_cm⁻¹": "72 131 147 171 204 316 421 626 682", "atoms_Å": "Co 0.000 0.000 0.000; Cl -1.490 0.651 1.724; Si -0.342 -1.153 1.956; Cl -1.559 -2.723 2.046; Cl 0.896 -0.974 3.502"}}, {"species": "Co(SiCl3)⁻", "spin": "quartet", "⟨S²⟩_in_ωB97M-V": 3.77, "spins_relaxed": ["doublet", "quartet"], "electronic_energies_of_other_low_spins_over_this_one_eV": {"doublet": {"ωB97M-V": -0.09, "PBE0-D3(BJ)": 0.05, "r²SCAN-D4": 0.02, "B2GP-PLYP-D3(BJ)": 0.02, "note": "This is a mixture of spins (⟨S²⟩ is 1.66 in ωB97M-V), so the pure doublet's gap may differ much."}}, "starts_relaxed": {"by the learned potential": 20, "by DFT": 6}, "in_ωB97X-D3(BJ)": {"parts": [{"part": "Co", "count": 1, "Hirshfeld_charge_e": -0.34, "Hirshfeld_spin": 2.89}, {"part": "SiCl3", "count": 1, "distances_Å": {"Co–Si": 2.364}, "Hirshfeld_charge_e": -0.66, "Hirshfeld_spin": 0.11}], "zero_point_energy_eV": 0.138, "harmonic_wavenumbers_cm⁻¹": "67 69 127 166 167 245 454 455 472", "atoms_Å": "Co 0.000 0.000 0.000; Cl -0.278 3.433 -1.769; Si -1.022 1.442 -1.570; Cl -1.014 0.849 -3.621; Cl -3.102 1.860 -1.328"}}], "notes_on_the_results": {"doubts": ["The methods disagree on the spin of Co(SiCl3)⁺: the doublet is lower in B2GP-PLYP-D3(BJ), by up to 0.19 eV. The relaxed Co(SiCl3)⁺ is taken as the quartet in every method.", "The methods disagree on the spin of Co(SiCl3)⁻: the doublet is lower in ωB97M-V, by up to 0.09 eV. The relaxed Co(SiCl3)⁻ is taken as the quartet in every method.", "In ωB97M-V, Co(SiCl3)⁻ at the neutral's structure is a mixture of spins (⟨S²⟩ is 1.64, against 0.75 for a pure doublet), and no energy is corrected for that."]}, "run_times": ["search over shapes, conformers and spins, with the learned potential OrbMol-v2 (5 atoms): 18 s on 4 vCPUs (AMD EPYC).", "ωB97X-D3(BJ) relaxations of a neutral species, with its vibrations, and its single points in four functionals and with spin–orbit coupling, and its ions at that structure, its Hartree–Fock orbitals and its dipole in small fields, in PySCF, 3 runs (1 to 5 atoms): 77 to 2,253 s each on 4 vCPUs (AMD EPYC).", "CCSD(T) in a quadruple-zeta basis, in PySCF, 6 runs (5 atoms): 1,092 to 3,942 s each on 16 vCPUs (AMD EPYC, Intel Xeon).", "search over the ions' shapes, conformers and spins, with the learned potential OrbMol-v2, 2 runs (4 to 5 atoms): 15 to 33 s each on 4 vCPUs (AMD EPYC).", "ωB97X-D3(BJ) relaxations of a cation, with its vibrations, and its single points in four functionals and with spin–orbit coupling, in PySCF, 4 runs (1 to 5 atoms): 26 to 1,079 s each on 4 vCPUs (AMD EPYC, Intel Xeon).", "ωB97X-D3(BJ) relaxations of an anion, with its vibrations, and its single points in four functionals and with spin–orbit coupling, in PySCF, 3 runs (1 to 5 atoms): 38 to 1,339 s each on 4 vCPUs (AMD EPYC).", "ωB97X-D3(BJ) relaxations of a neutral species, with a single point in ωB97M-V, in PySCF (5 atoms): 107 s on 4 vCPUs (AMD EPYC).", "CCSD(T) in a quadruple-zeta basis, in PySCF, 3 runs (1 atoms): 13 to 25 s each on 4 vCPUs (AMD EPYC).", "CCSD(T) in a quadruple-zeta basis, in PySCF, 3 runs (4 atoms): 70 to 490 s each on 8 vCPUs (AMD EPYC, Intel Xeon)."]}